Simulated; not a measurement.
{"formula": "HgPtBr5", "space_group": "C2/c", "property": "plasma frequency and Fermi velocity", "method": {"name": "r²SCAN+rVV10", "program": "The DFT code and BoltzTraP2 26.3.1", "known_error": "In our tests on 28 metals, its plasma frequencies missed the measured ones by 13% in the median and were mostly too high, most of all in the magnets Fe and FeSn, at 1.7 and 2.6 times the measured."}, "caution": "Some of these results are doubtful; see the notes after them.", "values": {"plasma_frequency_eV": null, "rms_fermi_velocity_1e5_m_per_s": null, "resistivity_times_mean_free_path_1e-16_ohm_m2": null}, "structure": {"cell": {"a": 9.845, "b": 8.62, "c": 10.106, "beta": 113.1}, "sites": [["Hg", "4e", 0, 0.0706, 0.25], ["Pt", "4c", 0.25, 0.25, 0], ["Br", "4e", 0, 0.7423, 0.25], ["Br", "8f", 0.0989, 0.3221, 0.1346], ["Br", "8f", 0.2051, -0.0277, 0.0187]], "relaxed_in": "r²SCAN+rVV10", "starting_structure": "a calculated one from the Alexandria database"}, "ground_state": {"method": "r²SCAN+rVV10", "program": "dft", "energy_above_hull_meV_per_atom": 24, "magnetic_order": "none"}, "notes_on_the_results": {"notes": ["The sums over the Fermi surface are at 300 K, without spin–orbit coupling. The plasma frequency is Drude's, unscreened. All electrons are taken to have one mean free path λ, which isn't calculated. Correlations that make electrons heavier are left out. The figures below failed a check, so they are only a guide, and aren't given as values.", "The plasma frequency is 3.62 eV along [101], 0.23 at 2° from [10−1] and 0.17 along b, with a root mean square of 2.10. The root-mean-square velocity is 7.80 × 10⁵ m/s. On their own k-mesh, these sums have 0.078 states per eV and atom at the Fermi level.", "The resistivity times λ is 34.0 × 10⁻¹⁶ Ω m² along [101], 3900 at 2° from [10−1] and 5800 along b, with a harmonic mean of 101. A product of over 999 isn't given as a value, since it is only rough, and the k-mesh's noise can make it far too low.", "These figures aren't settled: between the two densest k-meshes that were used, the lowest, the middle and the highest plasma frequency differ by 0.12, 0.27 and 0.50 eV, and their root mean square by 13%.", "These figures fail our check of the slopes at some points, where the interpolated ones are about 26% too shallow.", "The remaining notes are on the crystal's structure and ground state.", "The crystal's relaxation moved far from the starting structure.", "The ground state's bands, in r²SCAN+rVV10, touch or overlap only slightly, and that functional can close a real gap."]}, "run_times": {"this_property": ["r²SCAN+rVV10 single point with band energies, 20 runs (14 atoms, 128 k-points): from 7 s (bands at 57 k-points) to 1.7 min (bands at 1,151 k-points) on 16 vCPUs, summing to 18 min.", "BoltzTraP2, band interpolation and Boltzmann transport, 4 runs (14 atoms, 2 bands): from 3 s (57 irreducible k-points) to 5 s (1,098 irreducible k-points) on 4 vCPUs (AMD EPYC), summing to 14 s.", "BoltzTraP2, band interpolation and Boltzmann transport, 2 runs (14 atoms, 2 bands): 25 s (3,186 irreducible k-points) and 3.6 min (9,207 irreducible k-points) on 32 vCPUs (Intel Xeon).", "Together these used 6.9 vCPU-hours."]}}